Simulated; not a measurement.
{"formula": "ZrSiP2", "space_group": "Pm", "property": "plasma frequency and Fermi velocity", "method": {"name": "r²SCAN", "program": "The DFT code and BoltzTraP2 26.3.1", "known_error": "In our tests on 28 metals, its plasma frequencies missed the measured ones by 13% in the median and were mostly too high, most of all in the magnets Fe and FeSn, at 1.7 and 2.6 times the measured."}, "caution": "Some of these results are doubtful; see the notes after them.", "structure": {"cell": {"a": 3.719, "b": 3.637, "c": 5.347, "beta": 110.03}, "sites": [["Zr", "1a", 0, 0, 0], ["Si", "1b", 0.3466, 0.5, 0.4138], ["P", "1a", 0.7317, 0, 0.4144], ["P", "1b", 0.4218, 0.5, 0.8438]], "relaxed_in": "r²SCAN", "starting_structure": "a calculated one from the Alexandria database"}, "values": {"plasma_frequency_eV": null, "rms_fermi_velocity_1e5_m_per_s": null, "resistivity_times_mean_free_path_1e-16_ohm_m2": null}, "ground_state": {"method": "r²SCAN", "program": "dft", "energy_above_hull_meV_per_atom": 26, "magnetic_order": "none"}, "notes_on_the_results": {"notes": ["The sums over the Fermi surface are at 300 K, without spin–orbit coupling. The plasma frequency is Drude's, unscreened. All electrons are taken to have one mean free path λ, which isn't calculated. Correlations that make electrons heavier are left out. The figures below failed a check, so they are only a guide, and aren't given as values.", "The plasma frequency is 0.93 eV along b, 0.64 normal to the bc plane and 0.31 along c, with a root mean square of 0.68. The root-mean-square velocity is 5.27 × 10⁵ m/s. On their own k-mesh, these sums have 0.011 states per eV and atom at the Fermi level.", "The resistivity times λ is 345 × 10⁻¹⁶ Ω m² along b, 629 at 2° from the normal to the bc plane and 2200 at 2° from c, with a harmonic mean of 607. A product of over 999 isn't given as a value, since it is only rough, and the k-mesh's noise can make it far too low.", "With under 0.02 states per eV and atom at the Fermi level the sums are unsure, since the k-meshes may miss or misjudge such small pockets of carriers.", "These figures aren't settled: between the two densest k-meshes that were used, the lowest, the middle and the highest plasma frequency differ by 0.04, 0.06 and 0.09 eV, and their root mean square by 10%.", "A check of the slopes at some points suggests that the interpolation makes the plasma frequency about 4% too low.", "The remaining notes are on the crystal's structure and ground state.", "The ground state's bands, in r²SCAN, touch or overlap only slightly, and that functional can close a real gap."]}, "run_times": {"this_property": ["r²SCAN single point with band energies, 5 runs (4 atoms, 648 k-points): from 14 s to 35 s (both of those: bands at 320 k-points) on 4 vCPUs, summing to 94 s.", "r²SCAN single point with band energies, 9 runs (4 atoms, 648 k-points): from 8 s (bands at 830 k-points) to 18 s (bands at 3,048 k-points) on 16 vCPUs (AMD EPYC), summing to 2.4 min.", "BoltzTraP2, band interpolation and Boltzmann transport, 3 runs (4 atoms, 2 bands): from 4 s (304 irreducible k-points) to 21 s (2,147 irreducible k-points) on 4 vCPUs (AMD EPYC), summing to 31 s.", "BoltzTraP2, band interpolation and Boltzmann transport, 2 runs (4 atoms, 2 bands): 84 s (6,096 irreducible k-points) and 26 min (16,777 irreducible k-points) on 32 vCPUs.", "Together these used 15 vCPU-hours."]}}